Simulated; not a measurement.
{"formula": "CeTb3N4", "space_group": "P2/c", "property": "band gap", "method": {"name": "HSE06, without phonons or spin–orbit coupling", "program": "our DFT code", "known_error": "In our tests HSE06 left no gap in two magnets that are measured to have one of about 1 eV or more."}, "notes": ["The calculation keeps the crystal's symmetry, so it could miss a gap that needs orbitals or charges to order, or atoms to pair.", "The remaining notes are on the crystal's structure and ground state.", "Tb is calculated as trivalent, with its 4f electrons held in the core, so their moment and levels are left out. Its PAW file is pslibrary's, regenerated with an added f projector that was set by agreement with VASP.", "r²SCAN leaves the 4f electron of trivalent Ce at the Fermi level, which can make an insulator a metal. A partly filled 4f shell has several states in r²SCAN, and a calculation can end in one that is up to 0.1 eV per atom above the lowest.", "r²SCAN can give a metal moments that are too large, or that the real one lacks, and can choose the wrong order."], "caution": "Some of these results are doubtful; see the notes after them.", "structure": {"cell": {"a": 6.074, "b": 7.014, "c": 6.071, "beta": 109.49}, "sites": [["Ce", "2e", 0, 0.1268, 0.25], ["Tb", "2e", 0, 0.6233, 0.25], ["Tb", "2f", 0.5, 0.3769, 0.25], ["Tb", "2f", 0.5, 0.873, 0.25], ["N", "4g", 0.2502, 0.1254, 0.0007], ["N", "4g", 0.2504, 0.3749, 0.4992]], "relaxed_in": "r²SCAN", "starting_structure": "a calculated one from the Alexandria database"}, "values": {"band_gap_eV": 0.0, "sizes_of_the_largest_moments_within_atomic_spheres_μB": {"Ce": 0.8}}, "ground_state": {"method": "r²SCAN", "program": "our DFT code", "energy_above_hull_meV_per_atom": 4, "band_gap_eV": 0.0, "magnetic_order_without_the_4f_moments_of_Tb": "antiferromagnetic"}, "notes_on_the_results": {"notes": ["HSE06's result is from a start with a U on the d or f orbitals (but none in the result), which ends 14 meV per atom below the usual start, with no atom moved.", "HSE06's run for the gap ends with other moments than the ground state's: the net moment per formula unit goes from 0.00 to 0.49 μB."]}, "run_times": {"this_property": ["Our DFT code, HSE06 single point with band energies, 2 runs (32 atoms, 36 k-points, bands at 7 k-points, spin-polarised): 24 to 70 min each on 32 vCPUs (Intel Xeon).", "Our DFT code, PBEsol+U single point (32 atoms, 9 k-points, spin-polarised): 81 s on 4 vCPUs (Intel Xeon).", "Our DFT code, PBEsol+U single point (32 atoms, 9 k-points, spin-polarised): 55 s on 16 vCPUs (Intel Xeon).", "Our DFT code, HSE06 single point, with its SCF unconverged (32 atoms, 36 k-points, spin-polarised): 8.2 min on 32 vCPUs (Intel Xeon).", "Our DFT code, HSE06 single point (32 atoms, 36 k-points, spin-polarised): 40 min on 32 vCPUs (Intel Xeon).", "Our DFT code, HSE06 single point with band energies, with its SCF unconverged (32 atoms, 36 k-points, bands at 7 k-points, spin-polarised): 5.5 min on 32 vCPUs (Intel Xeon).", "Together these used 79 vCPU-hours."]}}